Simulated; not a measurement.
{"formula": "CaLa2Pt4Ge3", "space_group": "P-4m2", "property": "orbital make-up of the electronic states", "method": {"name": "r²SCAN, with Löwdin's projections of the states", "program": "our DFT code", "known_error": "In our tests on 61 crystals, our DFT code and VASP agreed within 0.05 eV on a centre and 1 point on a share nine times in ten, but another choice of orbitals often changes a share by 10 to 60% of itself, and typically moves a centre by 0.1 eV, or by 0.3 for an early metal's d and 0.7 for a metal's p."}, "notes": ["Our DFT code projects the states on free atoms' orbitals, made orthogonal by Löwdin's method, and our own script averages over energy, so counts and shares are approximate.", "A shell's centre is the mean energy of the middle 80% of its filled states, over all its element's atoms, and its marks are the means around their 10% and 90% points. Its count includes its share of the bonds, so a formally empty shell has one too.", "Energies are from the Fermi level, and states are counted down to −12 eV, or −17 for La 5d, Ge 4s and Ge 4p. A shell may have gaps between its marks, so its centre is a mean and needn't be a level. Weight in a distant band can pull a mark far out, and the centre too.", "Densities of states are of both spins, and are converged to about 5%, except beside narrow peaks and in dips. Those at the Fermi level are averaged over about 0.1 eV, so beside a steep edge they take in its tail.", "The rest of the states lies in shells that aren't named, such as most elements' outer s, or in no orbital, as between the atoms. Most metals' empty p shells aren't projected on, so their neighbours' counts and shares take in part of that weight.", "The empty d shell of Ca is projected on for the shares, and not for the counts.", "The d shells of Ca and La are wide enough to take in part of the neighbours' states, so their weight in the filled states and at the Fermi level can be too high.", "The f shell of La is empty in the free atom, so its count is mixed in from other states, and its weight in the filled states and at the Fermi level depends much on the projection.", "These states are calculated without spin–orbit coupling, which would split Pt 5d."], "values": {"filled_shells": {"La 5d": {"electrons_per_atom": 2.1, "centre_eV": -2.74, "lower_mark_eV": -7.3, "upper_mark_eV": -0.3}, "La 4f": {"electrons_per_atom": 0.2, "centre_eV": -2.22, "lower_mark_eV": -4.9, "upper_mark_eV": -0.2}, "Pt 5d": {"electrons_per_atom": 9.0, "centre_eV": -3.63, "lower_mark_eV": -5.3, "upper_mark_eV": -2.0}, "Ge 4s": {"electrons_per_atom": 1.5, "centre_eV": -9.07, "lower_mark_eV": -10.5, "upper_mark_eV": -3.0}, "Ge 4p": {"electrons_per_atom": 3.0, "centre_eV": -3.43, "lower_mark_eV": -5.9, "upper_mark_eV": -0.5}}, "states_at_the_fermi_level_per_eV_per_atom": 0.54, "mean_states_per_eV_per_atom_in_ranges_from_the_fermi_level": {"−1.5 to 0 eV": 0.51, "−0.3 to 0 eV": 0.51, "0 to 0.3 eV": 0.59, "0 to 1.5 eV": 0.49}, "shares_at_the_fermi_level_percent": {"Ge 4p": 29, "La 5d": 26, "Pt 5d": 23, "Ca 3d": 5, "La 4f": 4, "Ge 4s": 3, "the rest": 11}, "states_at_the_fermi_level_per_eV_per_atom_of_its_element": {"Ca 3d": 0.24, "La 5d": 0.69, "La 4f": 0.11, "Pt 5d": 0.31, "Ge 4s": 0.046, "Ge 4p": 0.51}}, "structure": {"cell": {"a": 4.36, "c": 10.923}, "sites": [["Ca", "1a", 0, 0, 0], ["La", "2g", 0, 0.5, 0.2706], ["Pt", "1c", 0.5, 0.5, 0.5], ["Pt", "1d", 0, 0, 0.5], ["Pt", "2g", 0, 0.5, 0.8446], ["Ge", "1b", 0.5, 0.5, 0], ["Ge", "2g", 0, 0.5, 0.6204]], "relaxed_in": "r²SCAN", "starting_structure": "a calculated one from the Alexandria database"}, "ground_state": {"method": "r²SCAN", "program": "our DFT code", "energy_above_hull_meV_per_atom": 113, "magnetic_order": "none"}, "notes_on_the_results": {"notes": ["Within 1.5 eV of the Fermi level the density of states, per eV and atom and averaged over about 0.1 eV, is highest (0.78) at −0.55 eV. It stays above half of that from −1.18 to +0.58 eV. Within 1.5 eV of the Fermi level it is lowest (0.30) at +1.40 eV."]}, "run_times": {"this_property": ["Our DFT code, r²SCAN single point with density of states, 2 runs (10 atoms, 256 k-points, 1,350-point k-mesh for the density of states): 53 to 66 s each on 16 vCPUs (Intel Xeon).", "Of these, the runs added for the analysis of the shells (methods run: r²SCAN) used 14 vCPU-minutes.", "Of these, the runs added for the analysis of the Fermi level (methods run: r²SCAN) used 18 vCPU-minutes.", "A calculation may also rest on runs that weren't added for it."]}}